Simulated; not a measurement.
{"formula": "NiAl14", "space_group": "P4_2/mnm", "property": "electric field gradients and quadrupole couplings", "method": {"name": "r²SCAN", "program": "dft", "known_error": "In our tests on 74 crystals, 83 quadrupole couplings of various elements lay typically 10% from the measured ones, and within 25% four times in five, though small ones can be far off."}, "notes": ["The gradients are for atoms at rest. Vzz is the tensor's principal value of largest size. A coupling is the size of eQVzz/h, for the isotope's tabulated quadrupole moment Q (Stone, IAEA, INDC(NDS)-0833, 2021). A site's number counts its element's sites in the structure's order."], "caution": "Some of these results are doubtful; see the notes after them.", "structure": {"cell": {"a": 9.61, "c": 5.059}, "sites": [["Ni", "2a", 0, 0, 0], ["Al", "4f", 0.4036, 0.4036, 0], ["Al", "8i", 0.0652, 0.7437, 0], ["Al", "8i", 0.132, 0.4569, 0], ["Al", "8j", 0.1753, 0.1753, 0.251]], "relaxed_in": "r²SCAN", "starting_structure": "a calculated one from the Open Quantum Materials Database"}, "values": {"sites": {"Ni": {"Vzz_1e21_V_per_m2": null}, "Al1": {"Vzz_1e21_V_per_m2": 0.85, "asymmetry": 0.18, "Vzz_axis": "along c", "isotope": "27Al", "quadrupole_coupling_size_MHz": 3.02, "highest_NQR_line_MHz": 0.901}, "Al2": {"Vzz_1e21_V_per_m2": -0.98, "asymmetry": 0.34, "Vzz_axis": "at right angles to c", "isotope": "27Al", "quadrupole_coupling_size_MHz": 3.48, "highest_NQR_line_MHz": 1.02}, "Al3": {"Vzz_1e21_V_per_m2": -1.54, "asymmetry": 0.11, "Vzz_axis": "at right angles to c (towards a neighbouring Al)", "isotope": "27Al", "quadrupole_coupling_size_MHz": 5.45, "highest_NQR_line_MHz": 1.63}, "Al4": {"Vzz_1e21_V_per_m2": -1.94, "asymmetry": 0.07, "Vzz_axis": "towards a neighbouring Al", "isotope": "27Al", "quadrupole_coupling_size_MHz": 6.86, "highest_NQR_line_MHz": 2.06}}}, "ground_state": {"method": "r²SCAN", "program": "dft", "energy_above_hull_meV_per_atom": 107, "magnetic_order": "none"}, "notes_on_the_results": {"notes": ["In 10²¹ V/m², Vzz comes out as +0.82 (asymmetry 0.97) at Ni. That isn't given as a value, since it changes much with the k-points.", "By Löwdin's projections, Al2's p orbital along the axis of Vzz holds 0.76 electrons, and the two across it 0.70 each on average; Al3's p orbital along the axis of Vzz holds 0.73 electrons, and the two across it 0.65 each on average; Al4's p orbital along the axis of Vzz holds 0.74 electrons, and the two across it 0.68 each on average. These counts move charge from anions to cations, so they compare only between sites with like neighbours, and to about 0.03 electron. In our tests an imbalance of under 0.2 electron followed the gradient poorly.", "Where the asymmetry is near 1, Vzz's sign and axis say little."]}, "run_times": {"this_property": ["r²SCAN single point with electric field gradients, 2 runs (30 atoms): 8 s (250 k-points) and 9 s (108 k-points) on 16 vCPUs.", "r²SCAN single point (30 atoms, 180 k-points): 15 s on 16 vCPUs (Intel Xeon).", "Together these used 8.5 vCPU-minutes."]}}